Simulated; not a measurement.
{"formula": "Sn3As2Te2S4", "space_group": "R-3m", "property": "band gap under pressure", "method": {"name": "r²SCAN+rVV10, from cells of slightly less and more volume with the shape and atoms relaxed, at 0 K", "program": "dft", "known_error": "In our tests of r²SCAN on nine mostly stiff crystals without moments, the gap's dE/d ln V was on average 1.0 eV from the measured one and its dE/dP 7 meV per GPa, though a soft crystal's error per GPa can be many times that."}, "notes": ["Its molecules, chains or layers are only weakly bound to one another, so the modulus, and any slope per GPa, is rough.", "The remaining notes are on the crystal's structure and ground state.", "The ground state's two gaps alone don't show whether spin–orbit coupling has inverted the bands."], "caution": "Some of these results are doubtful; see the notes after them.", "structure": {"cell": {"a": 3.999, "c": 59.01}, "sites": [["Sn", "3a", 0, 0, 0], ["Sn", "6c", 0, 0, 0.2751], ["As", "6c", 0, 0, 0.4461], ["Te", "6c", 0, 0, 0.1939], ["S", "6c", 0, 0, 0.0856], ["S", "6c", 0, 0, 0.3622]], "relaxed_in": "r²SCAN+rVV10", "starting_structure": "a calculated one, made by putting other elements into a structure from the Materials Project or the Crystallography Open Database and relaxing it with the learned potential PET-OMat"}, "values": {"gap_slope_with_pressure_meV_per_GPa": null, "gap_slope_with_log_volume_eV": null, "least_direct_gap_slope_with_log_volume_eV": 4.47, "hydrostatic_bulk_modulus_GPa": 41.9}, "ground_state": {"method": "r²SCAN+rVV10", "program": "dft", "energy_above_hull_meV_per_atom": 87, "band_gap_eV": 0.13, "band_gap_with_spin_orbit_eV": 0.08, "magnetic_order": "none"}, "notes_on_the_results": {"notes": ["With 1% less and more volume (steps of 0.01 in ln V), and the shape and atoms relaxed, the pressure changes by +0.44 and −0.39 GPa, which is a bulk modulus of 41.9 GPa. Each 1% of volume changes a by 0.20% and c by 0.59%.", "The r²SCAN+rVV10 gap changes by −35 meV when squeezed and by +25 meV when stretched. Those make no single slope. The squeezed side alone gives a dE/d ln V of 3.46 eV and the stretched side 2.51, and neither counts as a result.", "The least direct gap changes by −46 meV when squeezed and by +43 meV when stretched, so its dE/d ln V is 4.47 eV and its dE/dP is −106.9 meV per GPa.", "Spin–orbit coupling may invert the bands, and these values, which leave it out, could then be far off.", "The remaining notes are on the crystal's structure and ground state.", "In r²SCAN+rVV10, a gap as narrow as this crystal's is often half the real one, or less."]}, "run_times": {"this_property": ["r²SCAN+rVV10 relaxation in a fixed cell, 7 runs (11 atoms, 196 k-points): from 5 s (1 step) to 12 s (5 steps) on 16 vCPUs (AMD EPYC), summing to 63 s.", "r²SCAN+rVV10 single point with band energies, 3 runs (11 atoms, 100 k-points, bands at 65 k-points): 9 to 10 s each on 16 vCPUs (AMD EPYC), summing to 29 s.", "Together these used 25 vCPU-minutes."]}}